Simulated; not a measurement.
{"formula": "Lu2Ni3Si5", "space_group": "Ibam", "property": "electric field gradients and quadrupole couplings", "method": {"name": "r²SCAN", "program": "our DFT code", "known_error": "In our tests on 74 crystals, 83 quadrupole couplings of various elements lay typically 10% from the measured ones, and within 25% four times in five, though small ones can be far off."}, "notes": ["The gradients are for atoms at rest. Vzz is the tensor's principal value of largest size. A coupling is the size of eQVzz/h, for the isotope's tabulated quadrupole moment Q (Stone, IAEA, INDC(NDS)-0833, 2021). A site's number counts its element's sites in the structure's order.", "Spin–orbit coupling is left out, which can move the gradients at and beside Lu. In our tests it moved some heavy elements' by next to nothing, and Bi's in Bi₂Se₃ by over half."], "caution": "Some of these results are doubtful; see the notes after them.", "structure": {"cell": {"a": 9.505, "b": 10.862, "c": 5.561}, "sites": [["Lu", "8j", 0.2351, 0.3683, 0], ["Ni", "4a", 0, 0, 0.25], ["Ni", "8j", 0.1146, 0.6344, 0], ["Si", "4b", 0.5, 0, 0.25], ["Si", "8g", 0, 0.234, 0.25], ["Si", "8j", 0.1533, 0.1068, 0]], "relaxed_in": "r²SCAN", "starting_structure": "a calculated one from the Materials Project"}, "values": {"sites": {"Lu": {"Vzz_1e21_V_per_m2": 7.87, "asymmetry": 0.79, "Vzz_axis": "along a", "isotope": "175Lu", "quadrupole_coupling_size_MHz": 664, "highest_NQR_line_MHz": 133}, "Ni1": {"Vzz_1e21_V_per_m2": -2.32, "asymmetry": 0.78, "isotope": "61Ni", "quadrupole_coupling_size_MHz": 9.1, "highest_NQR_line_MHz": 4.99}, "Ni2": {"Vzz_1e21_V_per_m2": 1.08, "asymmetry": 0.79, "isotope": "61Ni", "quadrupole_coupling_size_MHz": 4.22, "highest_NQR_line_MHz": 2.32}, "Si1": {"Vzz_1e21_V_per_m2": -2.04, "asymmetry": 0.46}, "Si2": {"Vzz_1e21_V_per_m2": -3.04, "asymmetry": 0.54}, "Si3": {"Vzz_1e21_V_per_m2": -3.19, "asymmetry": 0.35}}}, "ground_state": {"method": "r²SCAN", "program": "our DFT code", "energy_above_hull_meV_per_atom": 0, "magnetic_order": "none"}, "notes_on_the_results": {"notes": ["The gradient at Ni1 and Ni2 is less sure than the known error says. In our repeats of gradients over 0.3 × 10²¹ V/m² that passed our other checks, our DFT code's and VASP's sizes differed by over a quarter at 17 of 48 sites of Ni and 12 of 44 of Ir, against 4% of all others.", "At Ni1, Ni2, Si1, Si2 and Si3, a coarser mesh of k-points may change the gradient by up to a quarter, or by 0.04 × 10²¹ V/m² where it is small."]}, "run_times": {"this_property": ["Our DFT code, r²SCAN single point with electric field gradients, 2 runs (20 atoms): 25 s (360 k-points) and 40 s (720 k-points) on 16 vCPUs (AMD EPYC)."]}}